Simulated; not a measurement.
{"step": "AlHCl* → AlCl* + H*", "face": "Ir(111)", "about": "Part of a network of reactions for the thermal atomic layer deposition of Ir on itself. The slab was cut from the crystal at rev-vdW-DF2's lattice (a = 3.859 Å), and is 11.1 Å thick, with its lowest 67% of atoms held. In rev-vdW-DF2's tests of this slab with Cl, CO and an adatom, a finer k-mesh than the energies' moved an energy of adsorption by up to 0.02 eV (1.0%), a wider cell (where the site was the same) by 0.05 eV (2.3%), and more held layers by 0.06 eV (2.9%), where the percentages are of those energies' mean size.", "method": "Plane-wave PAW DFT in our DFT code. rev-vdW-DF2 made the structures and vibrations, from starts that learned potentials proposed, and r²SCAN+rVV10, optB88-vdW and RPBE are single points on those structures. optB88-vdW is close kin to rev-vdW-DF2, so their agreement shows little, and RPBE has no dispersion, so it binds large fragments too weakly. A star marks what is adsorbed. Each fragment is alone in its cell on a clean face, where a film that grows is crowded and rough. Energies are electronic, with no zero-point energy unless they say so. The slab is Ir96, with its lowest 64 atoms held, in a cell of 1.03 nm² by 27.5 Å, with a dipole correction. Its k-mesh is 2×2 shifted for structures and 3×3 shifted for energies, which are extrapolated from a Gaussian smearing of 0.2 eV. Each energy had a search for lower electronic states. rev-vdW-DF2's also tested for a magnet, and the other methods have spin only where it found one. Wavenumbers are with the slab held still, so by the reduced mass the stretch of a bond to one of its atoms is too low, by up to about half where that atom is much the lighter. Reactants and products are each at their lowest found, and apart, from runs that aren't among those timed here. Atoms count as bonded within 1.22 times the sum of their covalent radii plus 0.1 Å, and hollows of different stacking aren't told apart.", "search": "The learned potential PET-MAD began 18 scans and 40 guesses with the bonds half made, and refined the lowest, which it also tried at 24 other places. Another learned potential climbed from 32 copies of the lowest tops. DFT tried 2 of the lowest paths, and a lower one may exist. Moves between sites and conformers are taken to be faster than the step. One calculator jumped between all these structures, which is the likely cause of any warning on its trajectory's energy.", "known_errors": ["Against 15 barriers of small molecules on Ru, Rh, Ir and NiAl, derived from measurements (three are those of functionals that match molecular beams, one of them RPBE), the mean absolute error was 0.41 eV (46% of the mean size) in rev-vdW-DF2, 0.50 (55%) in r²SCAN+rVV10, 0.35 (39%) in optB88-vdW and 0.16 (18%) in RPBE. On average rev-vdW-DF2 put the 7 from the gas 0.56 eV (77%) too low, the 5 splittings on the surface 0.29 eV (31%) too low and the 3 recombinations 0.28 eV (22%) too high. In rev-vdW-DF2, 29 differences between them of over 0.2 eV (0.87 on average) were 58% off, and 86% had the right sign. So rev-vdW-DF2 missed our pass mark (0.2 eV and 25%, with differences under 50% off and 85% right in sign). RPBE met it. Trends between faces are barely tested. No measured case had a halogen, a precursor or a large ligand, or was on Mo or a silicide.", "In all 26 whole reactions that were checked against tabulated enthalpies (of metal halides, carbonyls and RuO₄), all four methods put the way from the gaseous precursor to the film too far uphill, by a mean 1.6 to 1.9 eV a molecule (47% to 57% of the mean size). Their spread doesn't show this error, and how it's shared among the steps is unknown.", "A random 162 steps were searched again on PET-MAD alone, about three times as hard and from another seed. In rev-vdW-DF2 its top was over 0.1 eV lower (about 14% of a typical barrier) in 24, and that much higher in 11. Only 10 of the lower ones were converged saddles that lead to the products, and those were at most 0.5 eV lower.", "As a test of the program alone, VASP made r²SCAN+rVV10 single points on the same structures for 1099 steps of smaller fragments without spin. Its barriers differed from our DFT code's by a mean 0.004 eV (0.6% of their mean size), and by at most 0.03."], "outcome": "The top is a saddle that was converged on DFT's forces, with a negative curvature along its mode. DFT relaxations from its two sides gave the structures before and after it. Those could stop at 0.05 eV/Å, so either may be a shelf and no true minimum. The Al–H distance is already 2.13 Å in the minimum before this saddle, as such a bond is stretched in the reactant too.", "top_above_the_reactants_eV": {"rev-vdW-DF2": 0.16, "r²SCAN+rVV10": 0.19, "optB88-vdW": 0.19, "RPBE": 0.18, "range": "0.03 eV, 17% of their mean size (0.03 eV without RPBE)"}, "reaction_energy_eV": {"rev-vdW-DF2": 0.08, "r²SCAN+rVV10": 0.12, "optB88-vdW": 0.07, "RPBE": 0.09, "range": "0.05 eV, of values near zero (0.05 eV without RPBE)", "signs": "agree"}, "rates": {"about": "By transition-state theory, at kT/h over the highest in free energy of the top and the two sides, with no tunnelling, diffusion or count of equivalent paths. Where two fragments meet, a constant is per site, and is to be multiplied by both coverages. The adsorbate's atoms vibrate harmonically on a rigid slab, with imaginary modes and those under 50 cm⁻¹ raised to that, which understates the entropy of what is loosely bound.", "°C": [200, 300, 400], "forward": {"rev-vdW-DF2_zero_point_change_to_the_top_eV": -0.07, "rev-vdW-DF2_prefactor_over_the_top_at_300_°C_per_s": "1.1e+13", "log10_rate_constant_per_s": {"rev-vdW-DF2": [12.0, 12.3, 12.4], "r²SCAN+rVV10": [11.7, 12.0, 12.2], "optB88-vdW": [11.7, 12.0, 12.2], "RPBE": [11.8, 12.1, 12.3], "range": [0.3, 0.3, 0.2], "range_without_RPBE": [0.3, 0.3, 0.2]}}, "backward": {"rev-vdW-DF2_zero_point_change_to_the_top_eV": -0.06, "rev-vdW-DF2_prefactor_over_the_top_at_300_°C_per_s": "6.8e+12", "log10_rate_constant_per_s": {"rev-vdW-DF2": [12.6, 12.7, 12.7], "r²SCAN+rVV10": [12.7, 12.7, 12.8], "optB88-vdW": [12.2, 12.3, 12.4], "RPBE": [12.5, 12.6, 12.6], "range": [0.5, 0.4, 0.4], "range_without_RPBE": [0.5, 0.4, 0.4]}}}, "in_rev-vdW-DF2": {"apart": {"AlHCl*": "Al to 3 Ir; H to 1 Ir", "AlCl*": "Al to 3 Ir", "H*": "H to 1 Ir"}, "along_the_path": {"before": {"eV_against_the_top_on_the_structures_mesh": -0.16, "parting_Al1–H3_Å": 2.13, "bonded": "Al to 3 Ir; H to 1 Ir"}, "top": {"eV_against_the_top_on_the_structures_mesh": 0.0, "parting_Al1–H3_Å": 3.07, "bonded": "Al to 3 Ir; H to 2 Ir"}, "after": {"eV_against_the_top_on_the_structures_mesh": -0.01, "parting_Al1–H3_Å": 3.24, "bonded": "Al to 3 Ir; H to 2 Ir"}}, "at_the_top": {"bonds_to_the_slab_Å": {"Al1–Ir(s)": [2.49, 2.49, 2.5], "H3–Ir(s)": [1.74, 1.96]}, "own_bonds_Å": {"Al1–Cl2": 2.09}, "bader_charge_e": 1.17, "bader_charges_e": {"Al1": 2.06, "Cl2": -0.79, "H3": -0.1}, "work_function_eV": {"clean": 5.75, "with_it": 5.88}, "d_band_centre_of_the_bonded_atoms_when_clean_eV": -2.13, "largest_move_of_a_slab_atom_Å": 0.1, "wavenumbers_cm-1": "229i 49 50 163 170 207 410 587 1482", "structure_Å": "Al1 0.00 0.00 1.94; Cl2 0.00 -0.02 4.03; H3 0.22 2.97 1.21; Ir(s) 1.42 -0.77 0.04; Ir(s) -0.01 1.67 0.09; Ir(s) -1.42 -0.76 0.04; Ir(s) 1.39 4.01 0.02"}}, "doubts": ["Some of these results are doubtful; see the notes after them."], "notes_on_the_results": {"doubts": ["AlHCl* is 1.05 eV higher in rev-vdW-DF2 in the lowest pose found with no bond past the usual limit."]}, "run_times": ["a search for a fragment's poses with the learned potential PET-MAD (99 atoms): 253 s on 16 vCPUs (AMD EPYC).", "a search for a step's saddles with the learned potential PET-MAD (99 atoms): 1,232 s on 16 vCPUs (Intel Xeon).", "rev-vdW-DF2 search for a saddle and its ends in our DFT code, with the learned potential PET-MAD choosing the steps, 5 runs (99 atoms): 235 to 764 s each on 16 vCPUs (AMD EPYC).", "rev-vdW-DF2 relaxation of a slab in our DFT code (96 atoms): 58 s on 16 vCPUs (AMD EPYC).", "rev-vdW-DF2 single point on a slab in our DFT code, with a search for lower electronic states, 3 runs (96 to 99 atoms): 30 to 507 s each on 16 vCPUs (AMD EPYC).", "r²SCAN+rVV10 single point on a slab in our DFT code, with a search for lower electronic states, 2 runs (96 to 99 atoms): 206 to 944 s each on 16 vCPUs (AMD EPYC, Intel Xeon).", "optB88-vdW single point on a slab in our DFT code, with a search for lower electronic states, 2 runs (96 to 99 atoms): 52 to 225 s each on 16 vCPUs (AMD EPYC, Intel Xeon).", "RPBE single point on a slab in our DFT code, with a search for lower electronic states, 2 runs (96 to 99 atoms): 39 to 341 s each on 16 vCPUs (AMD EPYC, Intel Xeon).", "searches for saddles and their ends with a learned potential, and not DFT (99 atoms): 13 s on one shared H100.", "rev-vdW-DF2 force constants of an adsorbate by finite differences in our DFT code (99 atoms): 433 s on 16 vCPUs (AMD EPYC)."]}